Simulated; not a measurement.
{"formula": "Ti4P3", "space_group": "I-43d", "property": "orbital make-up of the electronic states", "method": {"name": "r²SCAN, with Löwdin's projections of the states", "program": "our DFT code", "known_error": "In our tests on 61 crystals, our DFT code and VASP agreed within 0.05 eV on a centre and 1 point on a share nine times in ten, but another choice of orbitals often changes a share by 10 to 60% of itself, and typically moves a centre by 0.1 eV, or by 0.3 for an early metal's d and 0.7 for a metal's p."}, "notes": ["Our DFT code projects the states on free atoms' orbitals, made orthogonal by Löwdin's method, and our own script averages over energy, so counts and shares are approximate.", "A shell's centre is the mean energy of the middle 80% of its filled states, over all its element's atoms, and its marks are the means around their 10% and 90% points. Its count includes its share of the bonds, so a formally empty shell has one too.", "Energies are from the Fermi level, and states are counted down to −17 eV. A shell may have gaps between its marks, so its centre is a mean and needn't be a level. Weight in a distant band can pull a mark far out, and the centre too.", "Densities of states are of both spins, and are converged to about 5%, except beside narrow peaks and in dips. Those at the Fermi level are averaged over about 0.1 eV, so beside a steep edge they take in its tail.", "The rest of the states lies in shells that aren't named, such as most elements' outer s, or in no orbital, as between the atoms. Most metals' empty p shells aren't projected on, so their neighbours' counts and shares take in part of that weight."], "structure": {"cell": {"a": 7.412}, "sites": [["Ti", "16c", 0.0686, 0.0686, 0.0686], ["P", "12a", 0.375, 0, 0.25]], "relaxed_in": "r²SCAN", "starting_structure": "a measured one from the Crystallography Open Database"}, "values": {"filled_shells": {"Ti 3d": {"electrons_per_atom": 3.1, "centre_eV": -2.52, "lower_mark_eV": -6.7, "upper_mark_eV": -0.5}, "P 3p": {"electrons_per_atom": 3.8, "centre_eV": -4.48, "lower_mark_eV": -6.3, "upper_mark_eV": -2.8}}, "states_at_the_fermi_level_per_eV_per_atom": 0.62, "mean_states_per_eV_per_atom_in_ranges_from_the_fermi_level": {"−1.5 to 0 eV": 0.64, "−0.3 to 0 eV": 0.49, "0 to 0.3 eV": 0.98, "0 to 1.5 eV": 0.85}, "shares_at_the_fermi_level_percent": {"Ti 3d": 86, "P 3p": 7, "the rest": 7}, "states_at_the_fermi_level_per_eV_per_atom_of_its_element": {"Ti 3d": 0.93, "P 3p": 0.11}}, "ground_state": {"method": "r²SCAN", "program": "our DFT code", "energy_above_hull_meV_per_atom": 39, "magnetic_order": "none"}, "notes_on_the_results": {"notes": ["Within 1.5 eV of the Fermi level the density of states, per eV and atom and averaged over about 0.1 eV, is highest (1.09) at +0.90 eV. It stays above half of that from −0.08 to +1.08 eV. Within 1.5 eV of the Fermi level it is lowest (0.18) at −0.40 eV."]}, "run_times": {"this_property": ["Our DFT code, r²SCAN single point with density of states (14 atoms, 7×7×7 k-mesh, 13×13×13 k-mesh for the density of states): 36 s on 16 vCPUs (AMD EPYC)."]}}